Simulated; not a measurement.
{"material": "amorphous Si₀.₈La₀.₂O₁.₉ on monolayer MoTe₂", "family": "amorphous insulators on monolayer channels", "design": {"channel": "MoTe2", "host": "Si", "guest": "La", "share": 0.2, "nitrogen": 0}, "what": "one periodic stack of amorphous Si₀.₈La₀.₂O₁.₉ and monolayer MoTe₂, with two interfaces", "formula": "La10Mo12H8O99Si40Te24", "method": "A stack is periodic, with one perfect trigonal prismatic sheet of 12 formula units between the two faces of a film of the insulator. The film was melted and quenched alone by the learned potential PET-MAD, with every mass set to 25 u, and four hydrogens on each face, which extra anions balance (two H₂O in an oxide). Restraints kept it within 21 Å, the anions apart, and each hydrogen on an anion near its face. That potential, with D3's dispersion, laid the sheet on the film and set the stack's height. Then r²SCAN+rVV10 relaxed its atoms for up to about eight steps at Γ, and r²SCAN at one other k-point lined up the sheet and the film's middle by the potentials at their atoms. The insulator's edges are medians over 6 cells of the glass alone, which PET-MAD quenched and r²SCAN relaxed. They are from PBE0 with 1/ε∞ of exact exchange, in one snapshot of PET-MAD's zero-point and 300 K vibrations. The sheet is cut from the 2H crystal, as r²SCAN+rVV10 relaxes that. Its edges are the free sheet's in HSE06, each moved as spin–orbit coupling moves r²SCAN's. The code is our DFT code, but for the crystal, the spin–orbit shifts and the glass's ε∞, which are VASP's.", "check_against_measurements": {"summary": "This method failed its check, against 20 barriers for holes by photoemission on MoS₂ and WS₂ of one or more layers. A change of insulator was 1.31 eV off (root mean square), where 0.5 was allowed and predicting no change gives 1.28. The values were 1.0 eV off, and the worst, one each of TiO₂ and ZnO, 2.5 eV. Three changes of channel on silica were 0.95 eV off, against 0.57. Six conduction edges by internal photoemission were from 0.4 eV too low to 1.4 eV too high. These figures are from before hydrogen was tethered to the anions in the melt. The channel's gap, which the barrier for electrons subtracts, is unchecked, as are the density, the permittivity and the bonds.", "properties": {}}, "caveats": ["The barriers rest on the dipoles of the film's faces, which the potential and the assumed amount of hydrogen set, and the standard errors leave that out. The potential feels no long-range field, and nothing keeps a film unpolarised. So a stack's barriers are for the film's middle, between faces whose own can differ by 2 eV. An insulator that is grown on a sheet may meet it quite differently, and its screening of the sheet's gap isn't included.", "A stack has a gap if r²SCAN gives it over 0.3 eV at its one k-point. The others are averaged in, and the mean is unsound if they are the majority.", "By our own rule, a cell is partly crystallised if its cations' strongest Bragg peak is over half a perfect crystal's. Glassy ones have 0.15 to 0.4 of it, and some lie between.", "The hybrid's gaps of these glasses can miss those of real films by about 2 eV either way. Silica's is 9.9 eV against a measured 8.9 (Afanas'ev and Stesmans, 2000).", "The quick quench leaves defects in some films, such as molecules of water, or silicon with under four anions."], "against_photoemission": "This very pair wasn't compared. In the check's SiO₂ on multilayer MoTe₂, the insulator's conduction edge over the channel's valence edge is 0.28 eV below one group's measured value. This design may miss by another amount.", "this_stack": {"electron_barrier_ev": 1.773, "hole_barrier_ev": 5.024, "r2scan_gap_at_one_k_point_ev": 1.515}, "mean_of_all_stacks": {"electron_barrier_ev": 2.299, "hole_barrier_ev": 4.497, "percent_with_a_gap": 100.0}, "partly_crystallised": false, "strongest_bragg_peak_of_the_cations": 0.238, "closest_pair_across_without_hydrogen": {"atoms": "Te–O", "angstrom": 3.11}, "hydrogens_on_no_anion": 0, "oxygens_with_two_or_more_hydrogens": 0, "silicons_with_under_four_anions": 1, "quench_ps": 14.1, "structure_from_learned_potential": {"lattice_angstrom": [[12.271, 0.0, 0.0], [-6.135, 10.627, 0.0], [0.0, 0.0, 27.662]], "sites_fractional": [["Mo", 0.1569, 0.6489, 0.061], ["Te", 0.8241, 0.3172, 0.9962], ["Te", 0.8266, 0.32, 0.1265], ["Mo", 0.3243, 0.9856, 0.0605], ["Te", 0.9918, 0.6499, 0.9957], ["Te", 0.9915, 0.6524, 0.1254], ["Mo", 0.158, 0.1511, 0.0605], ["Te", 0.8242, 0.8171, 0.9955], ["Te", 0.8267, 0.8172, 0.1257], ["Mo", 0.3248, 0.4843, 0.0609], ["Te", 0.9898, 0.1499, 0.9961], ["Te", 0.9919, 0.1514, 0.1256], ["Mo", 0.4918, 0.8173, 0.0614], ["Te", 0.1583, 0.483, 0.9957], ["Te", 0.1567, 0.4821, 0.1254], ["Mo", 0.4923, 0.3191, 0.0622], ["Te", 0.1591, 0.9859, 0.9942], ["Te", 0.1573, 0.985, 0.1249], ["Mo", 0.6587, 0.6512, 0.061], ["Te", 0.3267, 0.3178, 0.997], ["Te", 0.3233, 0.3175, 0.1262], ["Mo", 0.8251, 0.9836, 0.0614], ["Te", 0.4916, 0.6511, 0.9962], ["Te", 0.4917, 0.6505, 0.1261], ["Mo", 0.6593, 0.1522, 0.0623], ["Te", 0.3236, 0.8157, 0.9971], ["Te", 0.3241, 0.818, 0.125], ["Mo", 0.8249, 0.4849, 0.0608], ["Te", 0.4939, 0.1541, 0.9979], ["Te", 0.4905, 0.1506, 0.1265], ["Mo", 0.9923, 0.8186, 0.0598], ["Te", 0.6571, 0.4835, 0.9961], ["Te", 0.6598, 0.4861, 0.1263], ["Mo", 0.991, 0.3174, 0.0607], ["Te", 0.658, 0.9852, 0.9974], ["Te", 0.6588, 0.9838, 0.1266], ["Si", 0.5503, 0.3759, 0.6505], ["O", 0.86, 0.2245, 0.5022], ["Si", 0.9826, 0.9233, 0.7318], ["Si", 0.4502, 0.0727, 0.8699], ["O", 0.94, 0.8841, 0.5562], ["O", 0.7279, 0.8182, 0.8671], ["O", 0.3258, 0.3029, 0.827], ["Si", 0.1958, 0.8675, 0.6955], ["O", 0.4451, 0.7191, 0.5512], ["O", 0.5811, 0.1764, 0.8454], ["O", 0.4288, 0.8614, 0.3836], ["Si", 0.0817, 0.7507, 0.3688], ["O", 0.7766, 0.0544, 0.8773], ["Si", 0.5344, 0.2216, 0.7279], ["O", 0.7577, 0.9209, 0.3676], ["O", 0.1205, 0.7162, 0.6841], ["O", 0.0636, 0.0679, 0.7576], ["Si", 0.528, 0.2231, 0.3618], ["O", 0.8748, 0.9259, 0.6979], ["Si", 0.5543, 0.6047, 0.3716], ["O", 0.9181, 0.8101, 0.7707], ["O", 0.0664, 0.4024, 0.2535], ["O", 0.096, 0.8197, 0.5124], ["Si", 0.0534, 0.1903, 0.7394], ["O", 0.4888, 0.4598, 0.2692], ["O", 0.055, 0.6053, 0.3797], ["Si", 0.0909, 0.6397, 0.6343], ["Si", 0.7519, 0.2199, 0.3821], ["O", 0.158, 0.2376, 0.8929], ["La", 0.5338, 0.3432, 0.836], ["O", 0.414, 0.7506, 0.4642], ["O", 0.9609, 0.6169, 0.7911], ["O", 0.5064, 0.6997, 0.3859], ["O", 0.0756, 0.3956, 0.3667], ["O", 0.8308, 0.1747, 0.3491], ["O", 0.264, 0.6133, 0.3997], ["O", 0.2188, 0.159, 0.4425], ["Si", 0.924, 0.4774, 0.7709], ["O", 0.3302, 0.9255, 0.534], ["O", 0.9683, 0.0066, 0.8653], ["O", 0.2902, 0.9557, 0.6541], ["O", 0.9388, 0.543, 0.6265], ["O", 0.2666, 0.873, 0.7459], ["Si", 0.5823, 0.6105, 0.2676], ["Si", 0.2026, 0.7969, 0.543], ["Si", 0.5337, 0.9951, 0.3631], ["O", 0.6966, 0.6602, 0.2301], ["Si", 0.8363, 0.9292, 0.564], ["O", 0.1207, 0.7981, 0.3143], ["O", 0.8722, 0.4725, 0.7162], ["Si", 0.4287, 0.4498, 0.6119], ["O", 0.9399, 0.4622, 0.5004], ["O", 0.031, 0.6045, 0.2525], ["Si", 0.563, 0.6938, 0.5523], ["O", 0.4833, 0.3487, 0.5955], ["O", 0.8272, 0.3581, 0.8013], ["La", 0.1725, 0.0519, 0.8489], ["La", 0.7234, 0.1294, 0.7958], ["O", 0.0605, 0.4793, 0.766], ["O", 0.6887, 0.307, 0.4918], ["La", 0.0953, 0.4339, 0.5589], ["O", 0.8354, 0.3228, 0.422], ["Si", 0.8309, 0.4386, 0.6613], ["Si", 0.8294, 0.9688, 0.8487], ["Si", 0.4028, 0.37, 0.3144], ["O", 0.849, 0.0148, 0.5181], ["O", 0.6167, 0.9895, 0.3184], ["Si", 0.943, 0.1542, 0.4979], ["O", 0.4362, 0.4676, 0.3602], ["O", 0.1566, 0.5584, 0.6228], ["O", 0.2463, 0.6363, 0.2202], ["O", 0.574, 0.6411, 0.4995], ["Si", 0.0999, 0.3783, 0.7807], ["O", 0.6433, 0.6568, 0.3229], ["O", 0.7771, 0.6126, 0.4888], ["La", 0.8863, 0.8575, 0.3319], ["La", 0.9565, 0.6431, 0.4594], ["Si", 0.7173, 0.6855, 0.863], ["La", 0.0556, 0.2561, 0.3082], ["O", 0.5094, 0.235, 0.4207], ["O", 0.2899, 0.3894, 0.5916], ["O", 0.0453, 0.0362, 0.3721], ["O", 0.7989, 0.986, 0.7947], ["O", 0.5178, 0.9677, 0.7756], ["La", 0.4108, 0.0851, 0.5969], ["O", 0.6949, 0.8137, 0.5672], ["Si", 0.4025, 0.729, 0.4067], ["O", 0.1507, 0.8396, 0.2212], ["O", 0.4793, 0.4523, 0.6678], ["Si", 0.6392, 0.5724, 0.4716], ["O", 0.7565, 0.0697, 0.6809], ["Si", 0.2577, 0.3603, 0.8595], ["O", 0.2134, 0.6786, 0.5202], ["O", 0.8114, 0.2998, 0.6473], ["O", 0.7001, 0.4403, 0.6507], ["La", 0.2826, 0.2833, 0.5164], ["Si", 0.0609, 0.9361, 0.5211], ["Si", 0.9597, 0.739, 0.8115], ["O", 0.1984, 0.5991, 0.3108], ["O", 0.8639, 0.0371, 0.2886], ["O", 0.9975, 0.1645, 0.6852], ["O", 0.0701, 0.2359, 0.5295], ["O", 0.1738, 0.4103, 0.8315], ["O", 0.4762, 0.9866, 0.9084], ["O", 0.0799, 0.8416, 0.839], ["O", 0.4555, 0.0701, 0.3529], ["O", 0.2715, 0.509, 0.5064], ["O", 0.9753, 0.231, 0.7784], ["O", 0.493, 0.6722, 0.256], ["O", 0.5299, 0.5862, 0.5917], ["O", 0.4156, 0.1101, 0.7554], ["O", 0.8689, 0.0142, 0.6119], ["O", 0.3449, 0.9724, 0.8313], ["O", 0.5932, 0.1004, 0.6226], ["Si", 0.0692, 0.0741, 0.4274], ["Si", 0.8301, 0.3296, 0.4805], ["O", 0.9884, 0.1419, 0.4442], ["O", 0.9453, 0.7334, 0.3836], ["O", 0.3514, 0.4707, 0.896], ["O", 0.3836, 0.1514, 0.8877], ["O", 0.5924, 0.5585, 0.8677], ["O", 0.1325, 0.7502, 0.5934], ["Si", 0.8683, 0.0384, 0.6689], ["Si", 0.5537, 0.2907, 0.4762], ["O", 0.4667, 0.2845, 0.3295], ["O", 0.1887, 0.0581, 0.5377], ["O", 0.1748, 0.3336, 0.7422], ["La", 0.3005, 0.0144, 0.4531], ["O", 0.5448, 0.4192, 0.4805], ["O", 0.6774, 0.2783, 0.3518], ["O", 0.9246, 0.7545, 0.2627], ["O", 0.641, 0.5985, 0.4141], ["O", 0.4389, 0.1893, 0.5085], ["O", 0.0265, 0.9501, 0.4649], ["O", 0.258, 0.2916, 0.3036], ["Si", 0.3913, 0.9715, 0.7751], ["O", 0.1788, 0.8367, 0.4108], ["Si", 0.3378, 0.6598, 0.5088], ["O", 0.4864, 0.2359, 0.6737], ["O", 0.8351, 0.6739, 0.8487], ["O", 0.5831, 0.3483, 0.7576], ["Si", 0.0491, 0.7448, 0.2613], ["Si", 0.7655, 0.0228, 0.33], ["Si", 0.1439, 0.5435, 0.3639], ["O", 0.6367, 0.0868, 0.4046], ["Si", 0.6976, 0.1583, 0.6634], ["Si", 0.1299, 0.5514, 0.2581], ["O", 0.088, 0.9086, 0.7029], ["O", 0.6443, 0.1851, 0.7152], ["H", 0.5332, 0.762, 0.2606], ["H", 0.2216, 0.8267, 0.2174], ["H", 0.324, 0.6395, 0.2295], ["H", 0.7849, 0.686, 0.2402], ["H", 0.4403, 0.5185, 0.8875], ["H", 0.068, 0.1998, 0.8889], ["H", 0.4348, 0.8992, 0.8996], ["H", 0.7528, 0.0427, 0.9111]]}, "structure_after_r2scan": {"lattice_angstrom": [[12.271, 0.0, 0.0], [-6.135, 10.627, 0.0], [0.0, 0.0, 27.662]], "sites_fractional": [["Mo", 0.1711, 0.6292, 0.059], ["Te", 0.8376, 0.297, 0.9938], ["Te", 0.8405, 0.2998, 0.1253], ["Mo", 0.3392, 0.9664, 0.0578], ["Te", 0.0049, 0.6291, 0.9935], ["Te", 0.0045, 0.6319, 0.1229], ["Mo", 0.1736, 0.1336, 0.0575], ["Te", 0.837, 0.7954, 0.9925], ["Te", 0.8424, 0.7981, 0.1239], ["Mo", 0.3381, 0.464, 0.0588], ["Te", 0.0028, 0.1307, 0.9946], ["Te", 0.0058, 0.1307, 0.1232], ["Mo", 0.5058, 0.7988, 0.0594], ["Te", 0.1714, 0.4633, 0.9936], ["Te", 0.1711, 0.4627, 0.124], ["Mo", 0.5062, 0.3008, 0.0605], ["Te", 0.1738, 0.9673, 0.9918], ["Te", 0.1724, 0.9676, 0.1218], ["Mo", 0.6742, 0.6318, 0.0593], ["Te", 0.3427, 0.3005, 0.994], ["Te", 0.3369, 0.298, 0.1245], ["Mo", 0.8379, 0.9615, 0.0588], ["Te", 0.5067, 0.6327, 0.9949], ["Te", 0.5055, 0.6307, 0.1236], ["Mo", 0.6748, 0.1323, 0.0605], ["Te", 0.3371, 0.7956, 0.9947], ["Te", 0.3382, 0.7998, 0.1231], ["Mo", 0.8376, 0.4632, 0.0589], ["Te", 0.5106, 0.1373, 0.9964], ["Te", 0.5048, 0.131, 0.1245], ["Mo", 0.0063, 0.7992, 0.0571], ["Te", 0.6714, 0.4639, 0.9942], ["Te", 0.6739, 0.4663, 0.1251], ["Mo", 0.0041, 0.2983, 0.059], ["Te", 0.6719, 0.9651, 0.9953], ["Te", 0.6734, 0.9633, 0.1249], ["Si", 0.5705, 0.3879, 0.6522], ["O", 0.8433, 0.232, 0.5007], ["Si", 0.9905, 0.9272, 0.7327], ["Si", 0.4601, 0.0699, 0.8693], ["O", 0.9268, 0.887, 0.5547], ["O", 0.7313, 0.8202, 0.8656], ["O", 0.3402, 0.3077, 0.83], ["Si", 0.2052, 0.8751, 0.6946], ["O", 0.4346, 0.7226, 0.5541], ["O", 0.5918, 0.1764, 0.846], ["O", 0.4126, 0.8667, 0.3908], ["Si", 0.0696, 0.7566, 0.3683], ["O", 0.7923, 0.0596, 0.877], ["Si", 0.5462, 0.2303, 0.7298], ["O", 0.7363, 0.9193, 0.3701], ["O", 0.1303, 0.7236, 0.6825], ["O", 0.0717, 0.0714, 0.7582], ["Si", 0.5113, 0.2271, 0.3621], ["O", 0.8825, 0.9291, 0.6984], ["Si", 0.5395, 0.6096, 0.3705], ["O", 0.9248, 0.8116, 0.7701], ["O", 0.0423, 0.3969, 0.2581], ["O", 0.0905, 0.8319, 0.5123], ["Si", 0.0611, 0.1943, 0.7418], ["O", 0.468, 0.4612, 0.2702], ["O", 0.041, 0.6108, 0.3804], ["Si", 0.1028, 0.6508, 0.6324], ["Si", 0.7336, 0.2225, 0.3827], ["O", 0.1676, 0.2444, 0.891], ["La", 0.5466, 0.3463, 0.8407], ["O", 0.4097, 0.7424, 0.4658], ["O", 0.9685, 0.6208, 0.7912], ["O", 0.4842, 0.7007, 0.3808], ["O", 0.0584, 0.3968, 0.3708], ["O", 0.8127, 0.1734, 0.3524], ["O", 0.2459, 0.6174, 0.403], ["O", 0.2043, 0.1592, 0.4396], ["Si", 0.9379, 0.4828, 0.7722], ["O", 0.3254, 0.9399, 0.5339], ["O", 0.9736, 0.9956, 0.8643], ["O", 0.2959, 0.9633, 0.652], ["O", 0.9529, 0.5402, 0.6248], ["O", 0.2804, 0.8792, 0.7431], ["Si", 0.5659, 0.6104, 0.2659], ["Si", 0.1983, 0.8102, 0.5421], ["Si", 0.5151, 0.9982, 0.368], ["O", 0.682, 0.6553, 0.2299], ["Si", 0.8283, 0.9371, 0.5657], ["O", 0.1109, 0.8028, 0.3141], ["O", 0.8941, 0.478, 0.716], ["Si", 0.4461, 0.4517, 0.6102], ["O", 0.9238, 0.4708, 0.4992], ["O", 0.006, 0.5974, 0.2591], ["Si", 0.5562, 0.7028, 0.554], ["O", 0.5162, 0.3638, 0.5957], ["O", 0.8395, 0.3624, 0.8013], ["La", 0.18, 0.0542, 0.8528], ["La", 0.7345, 0.1332, 0.7971], ["O", 0.0751, 0.4864, 0.768], ["O", 0.6732, 0.3157, 0.4926], ["La", 0.0674, 0.4432, 0.5579], ["O", 0.8158, 0.3313, 0.4211], ["Si", 0.8463, 0.442, 0.6623], ["Si", 0.8386, 0.9695, 0.8479], ["Si", 0.3861, 0.3716, 0.3157], ["O", 0.8384, 0.0257, 0.521], ["O", 0.5959, 0.9928, 0.3227], ["Si", 0.929, 0.1636, 0.4992], ["O", 0.4264, 0.4675, 0.3625], ["O", 0.1742, 0.5777, 0.6165], ["O", 0.215, 0.6293, 0.2211], ["O", 0.5695, 0.6568, 0.5003], ["Si", 0.1144, 0.3851, 0.7824], ["O", 0.6266, 0.6583, 0.3215], ["O", 0.7676, 0.6214, 0.4872], ["La", 0.8655, 0.8584, 0.3316], ["La", 0.949, 0.6573, 0.4589], ["Si", 0.7305, 0.6917, 0.8657], ["La", 0.0358, 0.2532, 0.3113], ["O", 0.5008, 0.2521, 0.4202], ["O", 0.3068, 0.3775, 0.5906], ["O", 0.0231, 0.0417, 0.3715], ["O", 0.8124, 0.9923, 0.7937], ["O", 0.5309, 0.9751, 0.7727], ["La", 0.4223, 0.0981, 0.5976], ["O", 0.6854, 0.8253, 0.57], ["Si", 0.3872, 0.7293, 0.4085], ["O", 0.128, 0.8246, 0.2198], ["O", 0.495, 0.4611, 0.667], ["Si", 0.6299, 0.5858, 0.4712], ["O", 0.7599, 0.0715, 0.6836], ["Si", 0.2737, 0.3695, 0.8606], ["O", 0.2088, 0.6931, 0.5181], ["O", 0.8205, 0.3016, 0.647], ["O", 0.7201, 0.4525, 0.6543], ["La", 0.2632, 0.2922, 0.514], ["Si", 0.0485, 0.9434, 0.5197], ["Si", 0.9702, 0.7447, 0.8115], ["O", 0.183, 0.5959, 0.3129], ["O", 0.8396, 0.0341, 0.2908], ["O", 0.0002, 0.1689, 0.6882], ["O", 0.0524, 0.2503, 0.5321], ["O", 0.1938, 0.4224, 0.8316], ["O", 0.4872, 0.9798, 0.905], ["O", 0.0961, 0.8485, 0.8352], ["O", 0.4338, 0.0714, 0.3593], ["O", 0.2541, 0.5107, 0.511], ["O", 0.989, 0.2377, 0.7824], ["O", 0.4803, 0.6743, 0.252], ["O", 0.5312, 0.5927, 0.591], ["O", 0.4257, 0.1154, 0.7547], ["O", 0.8706, 0.0208, 0.6141], ["O", 0.3563, 0.9734, 0.8295], ["O", 0.6, 0.1055, 0.6244], ["Si", 0.0534, 0.0766, 0.4268], ["Si", 0.8132, 0.3376, 0.4794], ["O", 0.9801, 0.15, 0.4468], ["O", 0.9331, 0.7399, 0.3828], ["O", 0.3668, 0.4819, 0.8963], ["O", 0.3942, 0.1483, 0.8882], ["O", 0.6091, 0.5616, 0.8717], ["O", 0.128, 0.7593, 0.5923], ["Si", 0.8729, 0.0419, 0.6715], ["Si", 0.5402, 0.3037, 0.4763], ["O", 0.4482, 0.2827, 0.328], ["O", 0.1715, 0.0698, 0.5353], ["O", 0.184, 0.3368, 0.7426], ["La", 0.2932, 0.0253, 0.4512], ["O", 0.5331, 0.4329, 0.4804], ["O", 0.6582, 0.275, 0.3498], ["O", 0.909, 0.7554, 0.2657], ["O", 0.6292, 0.614, 0.4139], ["O", 0.4242, 0.2006, 0.5077], ["O", 0.0089, 0.9513, 0.4636], ["O", 0.2401, 0.2951, 0.3074], ["Si", 0.4033, 0.9767, 0.7737], ["O", 0.1635, 0.8429, 0.4113], ["Si", 0.3277, 0.6625, 0.5117], ["O", 0.502, 0.2471, 0.6749], ["O", 0.8513, 0.6863, 0.8508], ["O", 0.5934, 0.3548, 0.7604], ["Si", 0.0312, 0.7411, 0.2628], ["Si", 0.7435, 0.0214, 0.3328], ["Si", 0.1275, 0.5445, 0.3662], ["O", 0.62, 0.0932, 0.4083], ["Si", 0.7045, 0.1623, 0.6653], ["Si", 0.1064, 0.546, 0.2614], ["O", 0.0968, 0.9141, 0.7033], ["O", 0.6575, 0.1964, 0.7166], ["H", 0.5255, 0.762, 0.2432], ["H", 0.189, 0.7988, 0.2126], ["H", 0.2947, 0.6334, 0.2271], ["H", 0.7699, 0.683, 0.2409], ["H", 0.4571, 0.5263, 0.8894], ["H", 0.0877, 0.2339, 0.9011], ["H", 0.4309, 0.8912, 0.9], ["H", 0.7511, 0.0337, 0.9082]]}, "definitions": "The barrier for holes is the channel's valence edge less the insulator's, and that for electrons is the insulator's conduction edge less the channel's. By our own rule, the glass's valence edge passes over one filled level for every 20 anions, which in oxides usually puts it 0.2 to 0.7 eV under the highest, and with nitrogen can put it further. Its conduction edge passes over up to as many empty levels that are spread over fewer than ten atoms.", "run_times": ["r²SCAN and HSE06 on the channel in our DFT code, 2 runs (3 to 12 atoms): 17 to 235 s each on 16 vCPUs (AMD EPYC, Intel Xeon).", "melt, quench and vibrations of the glass with PET-MAD, 6 runs (116 atoms): 2,178 to 2,872 s each on 4 vCPUs (AMD EPYC).", "r²SCAN relaxation of the glass in our DFT code, 6 runs (116 atoms): 149 to 492 s each on 16 vCPUs (AMD EPYC).", "levels of the glass in our DFT code, once with HSE06 and twice with dielectric-dependent PBE0, 6 runs (116 atoms): 288 to 485 s each on 16 vCPUs (AMD EPYC, Intel Xeon).", "melt and quench of the film with PET-MAD, 16 runs (157 atoms): 2,256 to 3,420 s each on 4 vCPUs (AMD EPYC).", "relaxation of the sheet on the film with PET-MAD and D3, 16 runs (193 atoms): 603 to 2,028 s each on 4 vCPUs (AMD EPYC).", "r²SCAN+rVV10 relaxation of the stack in our DFT code, 16 runs (193 atoms): 109 to 345 s each on 16 vCPUs (AMD EPYC, Intel Xeon)."]}